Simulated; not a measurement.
{"formula": "CaYIn2", "space_group": "P4/mmm", "property": "Bader charges", "method": {"name": "r²SCAN, with Bader's analysis of the density", "program": "our DFT code", "known_error": "In our tests on over 100 crystals, our DFT code's and VASP's mean charges of an element differed by 0.01 e in the median, and by about 0.3 e at most, in perchlorates, where our DFT code's match a calculation with all the electrons."}, "notes": ["A Bader charge is not an oxidation state: in a salt it's usually smaller, and in an alloy it also counts how the atoms share the space.", "Our own script averages the atoms' charges, and gives any maximum of the density on a bond between two like atoms of a non-metal or metalloid to those atoms.", "Electrons between the atoms, as in an electride, count as an atom's unless the density has a maximum there."], "structure": {"cell": {"a": 5.391, "c": 3.747}, "sites": [["Ca", "1a", 0, 0, 0], ["Y", "1c", 0.5, 0.5, 0], ["In", "2e", 0, 0.5, 0.5]], "relaxed_in": "r²SCAN", "starting_structure": "a calculated one from the Alexandria database"}, "values": {"mean_charges_e": {"Ca": 1.29, "Y": 1.46, "In": -1.38}, "mean_basin_volumes_Å3": {"Ca": 15.0, "Y": 18.9, "In": 37.5}}, "ground_state": {"method": "r²SCAN", "program": "our DFT code", "energy_above_hull_meV_per_atom": 11, "magnetic_order": "none"}, "run_times": {"this_property": ["Our DFT code, r²SCAN single point with Bader charges (4 atoms, 1,944 k-points): 16 s on 4 vCPUs (AMD EPYC)."]}}